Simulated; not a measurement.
{"material": "amorphous Ga₀.₉Sc₀.₁O₁.₅ on 4H-SiC", "family": "amorphous insulators on GaN and silicon carbide", "design": {"channel": "4H-SiC", "host": "Ga", "guest": "Sc", "share": 0.1, "nitrogen": 0}, "what": "one periodic stack of amorphous Ga₀.₉Sc₀.₁O₁.₅ and 4H-SiC(0001), with two interfaces", "formula": "Ga41Sc5C120H24O81Si120", "method": "Quenched from the melt with the learned potential PET-MAD, and partly relaxed in r²SCAN with the channel's inner planes held. The barriers use this stack's line-up, HSE06 edges for the channel, and dielectric-dependent PBE0 edges for the vibrating glass. The channel is two mirrored halves, whose backs are capped with hydrogen and face each other across a gap.", "check_against_measurements": {"summary": "Barriers for holes were compared with 18 photoemission values from three groups, mostly of simple oxides on GaN. A change of insulator within one group's values was 0.63 eV off, against 1.03 eV for predicting no change, but among the metal oxides alone it was hardly better than predicting no change. Barriers for electrons failed the same check (1.6 eV off, no better than no change), and oxynitrides, the interface's own dipole and the other properties are unchecked.", "properties": {"barrier for holes": {"bar": "missed, with an error in a change of 0.63 eV, where 0.5 was allowed and predicting no change gives 1.03", "least_change_taken_as_resolved": "0.65 eV"}}, "failed": {"barrier for electrons": "an error in a change of 1.63 eV, against a bar of 0.50 and 1.60 for predicting no change"}}, "known_limit": "Against 12 measured cases on GaN and SiC, ten of this method's conduction edges were within about 0.8 eV, as often high as low. MgO's was about 3 eV too low, and that of an oxide of Al and Ti 1.5 eV too high. So a change in the barrier for electrons between insulators was no better than predicting none.", "caveats": ["By our own rule, a cell is partly crystallised if its cations' strongest Bragg peak is over half a perfect crystal's. Glassy ones have 0.15 to 0.4 of it, and some lie between.", "The hybrid's gaps of these glasses can miss those of real films by about 2 eV either way. Silica's is 9.9 eV against a measured 8.9 (Afanas'ev and Stesmans, 2000), and MgO's barriers on GaN are 2.3 eV for holes and 0.1 for electrons, against a measured 1.2 and 2.8 (Supardan and colleagues, 2019)."], "quench_ps": 14.1, "partly_crystallised": false, "strongest_bragg_peak_of_the_cations": 0.228, "barriers_ev": {"electrons": -0.682, "holes": 2.413}, "r2scan_gap_at_one_k_point_ev": 2.097, "largest_force_left_ev_angstrom": 0.057, "structure_from_learned_potential": {"lattice_angstrom": [[9.228, 5.328, 0.0], [-9.228, 5.328, 0.0], [0.0, 0.0, 45.277]], "sites_fractional": [["Si", 0.9992, 0.5017, 0.6053], ["Si", 0.1655, 0.8336, 0.6043], ["Si", 0.0012, 0.0026, 0.6058], ["Si", 0.1647, 0.3396, 0.6065], ["Si", 0.3335, 0.6683, 0.6043], ["Si", 0.3305, 0.1705, 0.6055], ["Si", 0.4975, 0.5059, 0.6067], ["Si", 0.6691, 0.837, 0.6046], ["Si", 0.4977, 0.0054, 0.6052], ["Si", 0.6628, 0.3363, 0.6058], ["Si", 0.8321, 0.6705, 0.6048], ["Si", 0.8271, 0.1655, 0.6063], ["C", 0.1664, 0.6681, 0.5909], ["C", 0.3305, 0.0025, 0.5914], ["C", 0.1647, 0.1706, 0.5924], ["C", 0.3317, 0.5024, 0.591], ["C", 0.5008, 0.8379, 0.5919], ["C", 0.4965, 0.3372, 0.592], ["C", 0.6659, 0.669, 0.5912], ["C", 0.8353, 0.0024, 0.5916], ["C", 0.6635, 0.1693, 0.5913], ["C", 0.8325, 0.5027, 0.5921], ["C", 0.0006, 0.8363, 0.5911], ["C", 0.9957, 0.3337, 0.5921], ["Si", 0.1665, 0.6666, 0.5494], ["Si", 0.333, 0.0006, 0.5496], ["Si", 0.1662, 0.1675, 0.5502], ["Si", 0.333, 0.5, 0.5498], ["Si", 0.5003, 0.8342, 0.5498], ["Si", 0.4992, 0.3341, 0.5502], ["Si", 0.6663, 0.6667, 0.5497], ["Si", 0.834, 0.0005, 0.5499], ["Si", 0.6662, 0.1671, 0.5499], ["Si", 0.8331, 0.5003, 0.55], ["Si", 0.0001, 0.834, 0.5496], ["Si", 0.9991, 0.3333, 0.5502], ["C", 0.1667, 0.5, 0.5359], ["C", 0.3333, 0.8333, 0.5359], ["C", 0.1667, 1.0, 0.5359], ["C", 0.3333, 0.3333, 0.5359], ["C", 0.5, 0.6667, 0.5359], ["C", 0.5, 0.1667, 0.5359], ["C", 0.6667, 0.5, 0.5359], ["C", 0.8333, 0.8333, 0.5359], ["C", 0.6667, 1.0, 0.5359], ["C", 0.8333, 0.3333, 0.5359], ["C", 0.0, 0.6667, 0.5359], ["C", 0.0, 0.1667, 0.5359], ["Si", 0.1667, 0.5, 0.494], ["Si", 0.3333, 0.8333, 0.494], ["Si", 0.1667, 1.0, 0.494], ["Si", 0.3333, 0.3333, 0.494], ["Si", 0.5, 0.6667, 0.494], ["Si", 0.5, 0.1667, 0.494], ["Si", 0.6667, 0.5, 0.494], ["Si", 0.8333, 0.8333, 0.494], ["Si", 0.6667, 1.0, 0.494], ["Si", 0.8333, 0.3333, 0.494], ["Si", 0.0, 0.6667, 0.494], ["Si", 0.0, 0.1667, 0.494], ["C", 0.1667, 0.6667, 0.4801], ["C", 0.3333, 0.0, 0.4801], ["C", 0.1667, 0.1667, 0.4801], ["C", 0.3333, 0.5, 0.4801], ["C", 0.5, 0.8333, 0.4801], ["C", 0.5, 0.3333, 0.4801], ["C", 0.6667, 0.6667, 0.4801], ["C", 0.8333, 0.0, 0.4801], ["C", 0.6667, 0.1667, 0.4801], ["C", 0.8333, 0.5, 0.4801], ["C", 0.0, 0.8333, 0.4801], ["C", 0.0, 0.3333, 0.4801], ["Si", 0.1667, 0.6667, 0.4384], ["Si", 0.3333, 0.0, 0.4384], ["Si", 0.1667, 0.1667, 0.4384], ["Si", 0.3333, 0.5, 0.4384], ["Si", 0.5, 0.8333, 0.4384], ["Si", 0.5, 0.3333, 0.4384], ["Si", 0.6667, 0.6667, 0.4384], ["Si", 0.8333, 0.0, 0.4384], ["Si", 0.6667, 0.1667, 0.4384], ["Si", 0.8333, 0.5, 0.4384], ["Si", 0.0, 0.8333, 0.4384], ["Si", 0.0, 0.3333, 0.4384], ["C", 1.0, 0.5, 0.4246], ["C", 0.1667, 0.8333, 0.4246], ["C", 0.0, 0.0, 0.4246], ["C", 0.1667, 0.3333, 0.4246], ["C", 0.3333, 0.6667, 0.4246], ["C", 0.3333, 0.1667, 0.4246], ["C", 0.5, 0.5, 0.4246], ["C", 0.6667, 0.8333, 0.4246], ["C", 0.5, 1.0, 0.4246], ["C", 0.6667, 0.3333, 0.4246], ["C", 0.8333, 0.6667, 0.4246], ["C", 0.8333, 0.1667, 0.4246], ["Si", 1.0, 0.5, 0.3828], ["Si", 0.1667, 0.8333, 0.3828], ["Si", 0.0, 0.0, 0.3828], ["Si", 0.1667, 0.3333, 0.3828], ["Si", 0.3333, 0.6667, 0.3828], ["Si", 0.3333, 0.1667, 0.3828], ["Si", 0.5, 0.5, 0.3828], ["Si", 0.6667, 0.8333, 0.3828], ["Si", 0.5, 1.0, 0.3828], ["Si", 0.6667, 0.3333, 0.3828], ["Si", 0.8333, 0.6667, 0.3828], ["Si", 0.8333, 0.1667, 0.3828], ["C", 0.1667, 0.6667, 0.3689], ["C", 0.3333, 0.0, 0.3689], ["C", 0.1667, 0.1667, 0.3689], ["C", 0.3333, 0.5, 0.3689], ["C", 0.5, 0.8333, 0.3689], ["C", 0.5, 0.3333, 0.3689], ["C", 0.6667, 0.6667, 0.3689], ["C", 0.8333, 0.0, 0.3689], ["C", 0.6667, 0.1667, 0.3689], ["C", 0.8333, 0.5, 0.3689], ["C", 0.0, 0.8333, 0.3689], ["C", 0.0, 0.3333, 0.3689], ["H", 0.1667, 0.6667, 0.3453], ["H", 0.3333, 0.0, 0.3453], ["H", 0.1667, 0.1667, 0.3453], ["H", 0.3333, 0.5, 0.3453], ["H", 0.5, 0.8333, 0.3453], ["H", 0.5, 0.3333, 0.3453], ["H", 0.6667, 0.6667, 0.3453], ["H", 0.8333, 0.0, 0.3453], ["H", 0.6667, 0.1667, 0.3453], ["H", 0.8333, 0.5, 0.3453], ["H", 0.0, 0.8333, 0.3453], ["H", 0.0, 0.3333, 0.3453], ["Si", 0.9993, 0.4998, 0.0007], ["Si", 0.1643, 0.8331, 0.9982], ["Si", 0.0036, 0.0028, 0.9987], ["Si", 0.1707, 0.3381, 0.9995], ["Si", 0.3351, 0.6706, 0.9993], ["Si", 0.3364, 0.1682, 0.9999], ["Si", 0.5018, 0.502, 0.9989], ["Si", 0.6659, 0.8332, 0.0009], ["Si", 0.504, 0.0017, 0.0012], ["Si", 0.6655, 0.3337, 0.9995], ["Si", 0.8346, 0.6691, 0.9996], ["Si", 0.8376, 0.1721, 0.9989], ["C", 0.1664, 0.6686, 0.0131], ["C", 0.3333, 0.9988, 0.0132], ["C", 0.1698, 0.1695, 0.0133], ["C", 0.3366, 0.5041, 0.0134], ["C", 0.5015, 0.8352, 0.0146], ["C", 0.5002, 0.3348, 0.0136], ["C", 0.6686, 0.668, 0.0139], ["C", 0.835, 0.0024, 0.0124], ["C", 0.6697, 0.1694, 0.0139], ["C", 0.8324, 0.5012, 0.0133], ["C", 0.0006, 0.8345, 0.0135], ["C", 0.0023, 0.3352, 0.0141], ["Si", 0.1668, 0.6674, 0.0551], ["Si", 0.3328, 0.9994, 0.0553], ["Si", 0.1674, 0.1673, 0.0551], ["Si", 0.3339, 0.5006, 0.0551], ["Si", 0.5002, 0.8335, 0.0559], ["Si", 0.4997, 0.3336, 0.0553], ["Si", 0.667, 0.6667, 0.0555], ["Si", 0.8339, 0.0007, 0.0549], ["Si", 0.6676, 0.1673, 0.0555], ["Si", 0.8331, 0.5004, 0.0553], ["Si", 0.0002, 0.8335, 0.0552], ["Si", 0.0004, 0.3335, 0.0555], ["C", 0.1667, 0.5, 0.0694], ["C", 0.3333, 0.8333, 0.0694], ["C", 0.1667, 1.0, 0.0694], ["C", 0.3333, 0.3333, 0.0694], ["C", 0.5, 0.6667, 0.0694], ["C", 0.5, 0.1667, 0.0694], ["C", 0.6667, 0.5, 0.0694], ["C", 0.8333, 0.8333, 0.0694], ["C", 0.6667, 1.0, 0.0694], ["C", 0.8333, 0.3333, 0.0694], ["C", 0.0, 0.6667, 0.0694], ["C", 0.0, 0.1667, 0.0694], ["Si", 0.1667, 0.5, 0.1112], ["Si", 0.3333, 0.8333, 0.1112], ["Si", 0.1667, 1.0, 0.1112], ["Si", 0.3333, 0.3333, 0.1112], ["Si", 0.5, 0.6667, 0.1112], ["Si", 0.5, 0.1667, 0.1112], ["Si", 0.6667, 0.5, 0.1112], ["Si", 0.8333, 0.8333, 0.1112], ["Si", 0.6667, 1.0, 0.1112], ["Si", 0.8333, 0.3333, 0.1112], ["Si", 0.0, 0.6667, 0.1112], ["Si", 0.0, 0.1667, 0.1112], ["C", 0.1667, 0.6667, 0.1251], ["C", 0.3333, 0.0, 0.1251], ["C", 0.1667, 0.1667, 0.1251], ["C", 0.3333, 0.5, 0.1251], ["C", 0.5, 0.8333, 0.1251], ["C", 0.5, 0.3333, 0.1251], ["C", 0.6667, 0.6667, 0.1251], ["C", 0.8333, 0.0, 0.1251], ["C", 0.6667, 0.1667, 0.1251], ["C", 0.8333, 0.5, 0.1251], ["C", 0.0, 0.8333, 0.1251], ["C", 0.0, 0.3333, 0.1251], ["Si", 0.1667, 0.6667, 0.1668], ["Si", 0.3333, 0.0, 0.1668], ["Si", 0.1667, 0.1667, 0.1668], ["Si", 0.3333, 0.5, 0.1668], ["Si", 0.5, 0.8333, 0.1668], ["Si", 0.5, 0.3333, 0.1668], ["Si", 0.6667, 0.6667, 0.1668], ["Si", 0.8333, 0.0, 0.1668], ["Si", 0.6667, 0.1667, 0.1668], ["Si", 0.8333, 0.5, 0.1668], ["Si", 0.0, 0.8333, 0.1668], ["Si", 0.0, 0.3333, 0.1668], ["C", 1.0, 0.5, 0.1806], ["C", 0.1667, 0.8333, 0.1806], ["C", 0.0, 0.0, 0.1806], ["C", 0.1667, 0.3333, 0.1806], ["C", 0.3333, 0.6667, 0.1806], ["C", 0.3333, 0.1667, 0.1806], ["C", 0.5, 0.5, 0.1806], ["C", 0.6667, 0.8333, 0.1806], ["C", 0.5, 1.0, 0.1806], ["C", 0.6667, 0.3333, 0.1806], ["C", 0.8333, 0.6667, 0.1806], ["C", 0.8333, 0.1667, 0.1806], ["Si", 1.0, 0.5, 0.2224], ["Si", 0.1667, 0.8333, 0.2224], ["Si", 0.0, 0.0, 0.2224], ["Si", 0.1667, 0.3333, 0.2224], ["Si", 0.3333, 0.6667, 0.2224], ["Si", 0.3333, 0.1667, 0.2224], ["Si", 0.5, 0.5, 0.2224], ["Si", 0.6667, 0.8333, 0.2224], ["Si", 0.5, 1.0, 0.2224], ["Si", 0.6667, 0.3333, 0.2224], ["Si", 0.8333, 0.6667, 0.2224], ["Si", 0.8333, 0.1667, 0.2224], ["C", 0.1667, 0.6667, 0.2364], ["C", 0.3333, 0.0, 0.2364], ["C", 0.1667, 0.1667, 0.2364], ["C", 0.3333, 0.5, 0.2364], ["C", 0.5, 0.8333, 0.2364], ["C", 0.5, 0.3333, 0.2364], ["C", 0.6667, 0.6667, 0.2364], ["C", 0.8333, 0.0, 0.2364], ["C", 0.6667, 0.1667, 0.2364], ["C", 0.8333, 0.5, 0.2364], ["C", 0.0, 0.8333, 0.2364], ["C", 0.0, 0.3333, 0.2364], ["H", 0.1667, 0.6667, 0.26], ["H", 0.3333, 0.0, 0.26], ["H", 0.1667, 0.1667, 0.26], ["H", 0.3333, 0.5, 0.26], ["H", 0.5, 0.8333, 0.26], ["H", 0.5, 0.3333, 0.26], ["H", 0.6667, 0.6667, 0.26], ["H", 0.8333, 0.0, 0.26], ["H", 0.6667, 0.1667, 0.26], ["H", 0.8333, 0.5, 0.26], ["H", 0.0, 0.8333, 0.26], ["H", 0.0, 0.3333, 0.26], ["Ga", 0.7692, 0.6616, 0.7764], ["O", 0.9791, 0.1721, 0.7467], ["Ga", 0.8775, 0.907, 0.833], ["O", 0.5376, 0.9602, 0.8583], ["O", 0.1897, 0.6644, 0.6868], ["O", 0.6719, 0.0378, 0.7716], ["Ga", 0.4249, 0.4011, 0.7879], ["Ga", 0.7284, 0.6484, 0.8781], ["O", 0.8205, 0.5306, 0.7971], ["O", 0.5178, 0.0053, 0.9644], ["O", 0.8559, 0.1948, 0.963], ["O", 0.8264, 0.0022, 0.6898], ["O", 0.5364, 0.3163, 0.7731], ["O", 0.1756, 0.3492, 0.9638], ["O", 0.4014, 0.2667, 0.8195], ["Ga", 0.7996, 0.138, 0.9245], ["O", 0.118, 0.5039, 0.7446], ["O", 0.2819, 0.9575, 0.8573], ["Ga", 0.828, 0.8429, 0.6673], ["O", 0.4, 0.0494, 0.9156], ["O", 0.6906, 0.2004, 0.8211], ["Ga", 0.5214, 0.1986, 0.8048], ["O", 0.6875, 0.5859, 0.7379], ["O", 0.3356, 0.6714, 0.641], ["O", 0.7886, 0.5447, 0.9032], ["O", 0.3366, 0.4865, 0.8158], ["O", 0.3263, 0.5138, 0.6949], ["Ga", 0.6763, 0.0217, 0.6696], ["Ga", 0.8331, 0.0213, 0.7691], ["Ga", 0.7452, 0.3763, 0.8835], ["O", 0.905, 0.745, 0.8561], ["Ga", 0.4338, 0.3446, 0.8569], ["O", 0.9945, 0.3707, 0.7929], ["O", 0.3232, 0.1621, 0.6423], ["Ga", 0.5266, 0.6561, 0.8242], ["Ga", 0.3282, 0.3511, 0.7122], ["O", 0.6823, 0.8071, 0.8511], ["O", 0.8074, 0.1485, 0.6414], ["Ga", 0.1665, 0.0442, 0.6686], ["O", 0.2714, 0.3396, 0.8733], ["O", 0.6594, 0.7073, 0.69], ["O", 0.9994, 0.3375, 0.6924], ["Ga", 0.5892, 0.8432, 0.8838], ["Ga", 0.333, 0.8386, 0.6659], ["O", 0.0323, 0.0225, 0.8568], ["O", 0.4844, 0.0083, 0.6419], ["O", 0.1382, 0.0506, 0.9061], ["O", 0.5693, 0.538, 0.8536], ["O", 0.676, 0.8389, 0.6411], ["O", 0.8454, 0.6874, 0.641], ["O", 0.994, 0.4971, 0.9644], ["O", 0.1716, 0.0024, 0.7568], ["O", 0.0753, 0.5174, 0.9133], ["Ga", 0.9319, 0.625, 0.8295], ["O", 0.1647, 0.3525, 0.6419], ["O", 0.9622, 0.6891, 0.7518], ["O", 0.1639, 0.1776, 0.6967], ["O", 0.6491, 0.8176, 0.9643], ["Ga", 0.1093, 0.9137, 0.8768], ["O", 0.4105, 0.7535, 0.9056], ["O", 0.656, 0.3246, 0.9637], ["Ga", 0.5765, 0.2715, 0.7368], ["O", 0.0125, 0.5174, 0.6419], ["Ga", 0.0583, 0.3816, 0.9409], ["Ga", 0.6264, 0.7256, 0.7295], ["Sc", 0.9338, 0.4897, 0.7652], ["O", 0.7072, 0.2341, 0.9105], ["O", 0.3437, 0.1563, 0.9633], ["Ga", 0.2789, 0.9741, 0.7294], ["O", 0.5468, 0.2668, 0.8699], ["Sc", 0.4691, 0.9048, 0.7621], ["O", 0.343, 0.6912, 0.9638], ["O", 0.5021, 0.848, 0.6823], ["O", 0.0261, 0.2889, 0.8506], ["O", 0.0053, 0.9928, 0.6431], ["O", 0.4754, 0.0732, 0.738], ["O", 0.1484, 0.8335, 0.9611], ["O", 0.292, 0.9894, 0.6878], ["O", 0.462, 0.7247, 0.7407], ["O", 0.9705, 0.8171, 0.6894], ["O", 0.657, 0.9594, 0.9167], ["Ga", 0.2104, 0.4434, 0.847], ["O", 0.8308, 0.0301, 0.8118], ["Ga", 0.2733, 0.6487, 0.7236], ["Sc", 0.3181, 0.8271, 0.8297], ["O", 0.2423, 0.6304, 0.8551], ["Ga", 0.4953, 0.8388, 0.9432], ["Ga", 0.5281, 0.1702, 0.9423], ["O", 0.2645, 0.8026, 0.743], ["Ga", 0.0796, 0.8417, 0.7786], ["O", 0.5158, 0.5105, 0.9631], ["Ga", 0.1752, 0.015, 0.9437], ["Ga", 0.086, 0.1786, 0.8832], ["Ga", 0.9933, 0.6695, 0.6622], ["Ga", 0.1539, 0.4827, 0.6672], ["O", 0.4865, 0.8001, 0.8095], ["O", 0.914, 0.8221, 0.7998], ["O", 0.4748, 0.3066, 0.7061], ["O", 0.7784, 0.3568, 0.737], ["Ga", 0.6355, 0.0018, 0.8154], ["O", 0.1643, 0.8248, 0.6415], ["O", 0.785, 0.8472, 0.7525], ["Sc", 0.9774, 0.6333, 0.9331], ["O", 0.2947, 0.3651, 0.7549], ["O", 0.9885, 0.2233, 0.9118], ["Sc", 0.5058, 0.2007, 0.669], ["Ga", 0.6657, 0.6658, 0.9454], ["Ga", 0.9846, 0.1628, 0.7044], ["Ga", 0.2198, 0.6737, 0.8943], ["O", 0.6482, 0.3332, 0.6412], ["O", 0.5845, 0.5948, 0.7916], ["Ga", 0.8346, 0.3496, 0.6976], ["O", 0.8309, 0.6693, 0.9623], ["O", 0.4283, 0.9992, 0.8008], ["Ga", 0.8605, 0.6664, 0.7165], ["O", 0.6632, 0.7194, 0.9071], ["O", 0.8798, 0.4519, 0.8516], ["O", 0.4965, 0.5245, 0.642], ["O", 0.1082, 0.7658, 0.9], ["O", 0.1153, 0.7407, 0.8096], ["Ga", 0.8913, 0.307, 0.8282], ["Ga", 0.4602, 0.0647, 0.8781], ["Ga", 0.4967, 0.6676, 0.6661], ["O", 0.0173, 0.0059, 0.9632], ["O", 0.6671, 0.1789, 0.6889], ["O", 0.8735, 0.5368, 0.6908], ["Ga", 0.1141, 0.3507, 0.7639]]}, "structure_after_r2scan": {"lattice_angstrom": [[9.228, 5.328, 0.0], [-9.228, 5.328, 0.0], [0.0, 0.0, 45.277]], "sites_fractional": [["Si", 0.0007, 0.4983, 0.605], ["Si", 0.1664, 0.8305, 0.6043], ["Si", 0.0022, 0.9993, 0.6059], ["Si", 0.1662, 0.3364, 0.6064], ["Si", 0.3349, 0.6654, 0.6041], ["Si", 0.3314, 0.1665, 0.6058], ["Si", 0.4986, 0.5026, 0.6065], ["Si", 0.6702, 0.8341, 0.6045], ["Si", 0.4988, 0.0014, 0.605], ["Si", 0.6642, 0.333, 0.6059], ["Si", 0.8325, 0.6672, 0.6045], ["Si", 0.8285, 0.1625, 0.6064], ["C", 0.1675, 0.6656, 0.591], ["C", 0.3315, 0.9994, 0.5916], ["C", 0.166, 0.1677, 0.5927], ["C", 0.3326, 0.4996, 0.5909], ["C", 0.502, 0.835, 0.5919], ["C", 0.4976, 0.334, 0.5923], ["C", 0.6666, 0.6664, 0.5912], ["C", 0.8362, 0.9999, 0.5917], ["C", 0.6648, 0.1665, 0.5914], ["C", 0.8334, 0.4999, 0.5922], ["C", 0.0012, 0.8334, 0.5912], ["C", 0.9969, 0.3307, 0.5922], ["Si", 0.1668, 0.6662, 0.5494], ["Si", 0.333, 0.0, 0.5497], ["Si", 0.1664, 0.167, 0.5502], ["Si", 0.3331, 0.4996, 0.5497], ["Si", 0.5006, 0.8338, 0.5497], ["Si", 0.4991, 0.3335, 0.5502], ["Si", 0.6665, 0.6663, 0.5497], ["Si", 0.8343, 0.0001, 0.5499], ["Si", 0.6663, 0.1666, 0.5499], ["Si", 0.8332, 0.4996, 0.55], ["Si", 0.0003, 0.8336, 0.5496], ["Si", 0.9991, 0.3326, 0.5502], ["C", 0.1667, 0.5, 0.5359], ["C", 0.3333, 0.8333, 0.5359], ["C", 0.1667, 1.0, 0.5359], ["C", 0.3333, 0.3333, 0.5359], ["C", 0.5, 0.6667, 0.5359], ["C", 0.5, 0.1667, 0.5359], ["C", 0.6667, 0.5, 0.5359], ["C", 0.8333, 0.8333, 0.5359], ["C", 0.6667, 1.0, 0.5359], ["C", 0.8333, 0.3333, 0.5359], ["C", 0.0, 0.6667, 0.5359], ["C", 0.0, 0.1667, 0.5359], ["Si", 0.1667, 0.5, 0.494], ["Si", 0.3333, 0.8333, 0.494], ["Si", 0.1667, 1.0, 0.494], ["Si", 0.3333, 0.3333, 0.494], ["Si", 0.5, 0.6667, 0.494], ["Si", 0.5, 0.1667, 0.494], ["Si", 0.6667, 0.5, 0.494], ["Si", 0.8333, 0.8333, 0.494], ["Si", 0.6667, 1.0, 0.494], ["Si", 0.8333, 0.3333, 0.494], ["Si", 0.0, 0.6667, 0.494], ["Si", 0.0, 0.1667, 0.494], ["C", 0.1667, 0.6667, 0.4801], ["C", 0.3333, 0.0, 0.4801], ["C", 0.1667, 0.1667, 0.4801], ["C", 0.3333, 0.5, 0.4801], ["C", 0.5, 0.8333, 0.4801], ["C", 0.5, 0.3333, 0.4801], ["C", 0.6667, 0.6667, 0.4801], ["C", 0.8333, 0.0, 0.4801], ["C", 0.6667, 0.1667, 0.4801], ["C", 0.8333, 0.5, 0.4801], ["C", 0.0, 0.8333, 0.4801], ["C", 0.0, 0.3333, 0.4801], ["Si", 0.1667, 0.6667, 0.4384], ["Si", 0.3333, 0.0, 0.4384], ["Si", 0.1667, 0.1667, 0.4384], ["Si", 0.3333, 0.5, 0.4384], ["Si", 0.5, 0.8333, 0.4384], ["Si", 0.5, 0.3333, 0.4384], ["Si", 0.6667, 0.6667, 0.4384], ["Si", 0.8333, 0.0, 0.4384], ["Si", 0.6667, 0.1667, 0.4384], ["Si", 0.8333, 0.5, 0.4384], ["Si", 0.0, 0.8333, 0.4384], ["Si", 0.0, 0.3333, 0.4384], ["C", 1.0, 0.5, 0.4246], ["C", 0.1667, 0.8333, 0.4246], ["C", 0.0, 0.0, 0.4246], ["C", 0.1667, 0.3333, 0.4246], ["C", 0.3333, 0.6667, 0.4246], ["C", 0.3333, 0.1667, 0.4246], ["C", 0.5, 0.5, 0.4246], ["C", 0.6667, 0.8333, 0.4246], ["C", 0.5, 1.0, 0.4246], ["C", 0.6667, 0.3333, 0.4246], ["C", 0.8333, 0.6667, 0.4246], ["C", 0.8333, 0.1667, 0.4246], ["Si", 1.0, 0.5, 0.3828], ["Si", 0.1667, 0.8333, 0.3828], ["Si", 0.0, 0.0, 0.3828], ["Si", 0.1667, 0.3333, 0.3828], ["Si", 0.3333, 0.6667, 0.3828], ["Si", 0.3333, 0.1667, 0.3828], ["Si", 0.5, 0.5, 0.3828], ["Si", 0.6667, 0.8333, 0.3828], ["Si", 0.5, 1.0, 0.3828], ["Si", 0.6667, 0.3333, 0.3828], ["Si", 0.8333, 0.6667, 0.3828], ["Si", 0.8333, 0.1667, 0.3828], ["C", 0.1667, 0.6667, 0.3689], ["C", 0.3333, 0.0, 0.3689], ["C", 0.1667, 0.1667, 0.3689], ["C", 0.3333, 0.5, 0.3689], ["C", 0.5, 0.8333, 0.3689], ["C", 0.5, 0.3333, 0.3689], ["C", 0.6667, 0.6667, 0.3689], ["C", 0.8333, 0.0, 0.3689], ["C", 0.6667, 0.1667, 0.3689], ["C", 0.8333, 0.5, 0.3689], ["C", 0.0, 0.8333, 0.3689], ["C", 0.0, 0.3333, 0.3689], ["H", 0.1667, 0.6667, 0.3453], ["H", 0.3333, 0.0, 0.3453], ["H", 0.1667, 0.1667, 0.3453], ["H", 0.3333, 0.5, 0.3453], ["H", 0.5, 0.8333, 0.3453], ["H", 0.5, 0.3333, 0.3453], ["H", 0.6667, 0.6667, 0.3453], ["H", 0.8333, 0.0, 0.3453], ["H", 0.6667, 0.1667, 0.3453], ["H", 0.8333, 0.5, 0.3453], ["H", 0.0, 0.8333, 0.3453], ["H", 0.0, 0.3333, 0.3453], ["Si", 0.9987, 0.4985, 0.0004], ["Si", 0.1629, 0.8315, 0.9988], ["Si", 0.9986, 0.0003, 0.9998], ["Si", 0.17, 0.3364, 0.9998], ["Si", 0.3337, 0.6686, 0.9993], ["Si", 0.3333, 0.1657, 0.0012], ["Si", 0.5006, 0.4998, 0.9991], ["Si", 0.6642, 0.8303, 0.0012], ["Si", 0.502, 0.9977, 0.0019], ["Si", 0.6638, 0.3304, 0.999], ["Si", 0.8342, 0.6668, 0.9996], ["Si", 0.8362, 0.1707, 0.9983], ["C", 0.1652, 0.6668, 0.0131], ["C", 0.3324, 0.9971, 0.0136], ["C", 0.167, 0.1671, 0.0136], ["C", 0.3356, 0.5023, 0.0134], ["C", 0.5, 0.8322, 0.0149], ["C", 0.4992, 0.3327, 0.0136], ["C", 0.6682, 0.6659, 0.014], ["C", 0.8319, 0.001, 0.0126], ["C", 0.6686, 0.1672, 0.0136], ["C", 0.8312, 0.4985, 0.0129], ["C", 0.9991, 0.8331, 0.0137], ["C", 0.001, 0.3335, 0.0138], ["Si", 0.1664, 0.6669, 0.0552], ["Si", 0.3325, 0.9988, 0.0556], ["Si", 0.1669, 0.167, 0.0555], ["Si", 0.3339, 0.5005, 0.0552], ["Si", 0.4999, 0.8328, 0.056], ["Si", 0.4998, 0.3334, 0.0554], ["Si", 0.667, 0.6663, 0.0556], ["Si", 0.833, 0.0005, 0.0551], ["Si", 0.6676, 0.1671, 0.0554], ["Si", 0.8325, 0.4996, 0.0552], ["Si", 0.9997, 0.833, 0.0554], ["Si", 0.0, 0.3332, 0.0554], ["C", 0.1667, 0.5, 0.0694], ["C", 0.3333, 0.8333, 0.0694], ["C", 0.1667, 1.0, 0.0694], ["C", 0.3333, 0.3333, 0.0694], ["C", 0.5, 0.6667, 0.0694], ["C", 0.5, 0.1667, 0.0694], ["C", 0.6667, 0.5, 0.0694], ["C", 0.8333, 0.8333, 0.0694], ["C", 0.6667, 1.0, 0.0694], ["C", 0.8333, 0.3333, 0.0694], ["C", 0.0, 0.6667, 0.0694], ["C", 0.0, 0.1667, 0.0694], ["Si", 0.1667, 0.5, 0.1112], ["Si", 0.3333, 0.8333, 0.1112], ["Si", 0.1667, 1.0, 0.1112], ["Si", 0.3333, 0.3333, 0.1112], ["Si", 0.5, 0.6667, 0.1112], ["Si", 0.5, 0.1667, 0.1112], ["Si", 0.6667, 0.5, 0.1112], ["Si", 0.8333, 0.8333, 0.1112], ["Si", 0.6667, 1.0, 0.1112], ["Si", 0.8333, 0.3333, 0.1112], ["Si", 0.0, 0.6667, 0.1112], ["Si", 0.0, 0.1667, 0.1112], ["C", 0.1667, 0.6667, 0.1251], ["C", 0.3333, 0.0, 0.1251], ["C", 0.1667, 0.1667, 0.1251], ["C", 0.3333, 0.5, 0.1251], ["C", 0.5, 0.8333, 0.1251], ["C", 0.5, 0.3333, 0.1251], ["C", 0.6667, 0.6667, 0.1251], ["C", 0.8333, 0.0, 0.1251], ["C", 0.6667, 0.1667, 0.1251], ["C", 0.8333, 0.5, 0.1251], ["C", 0.0, 0.8333, 0.1251], ["C", 0.0, 0.3333, 0.1251], ["Si", 0.1667, 0.6667, 0.1668], ["Si", 0.3333, 0.0, 0.1668], ["Si", 0.1667, 0.1667, 0.1668], ["Si", 0.3333, 0.5, 0.1668], ["Si", 0.5, 0.8333, 0.1668], ["Si", 0.5, 0.3333, 0.1668], ["Si", 0.6667, 0.6667, 0.1668], ["Si", 0.8333, 0.0, 0.1668], ["Si", 0.6667, 0.1667, 0.1668], ["Si", 0.8333, 0.5, 0.1668], ["Si", 0.0, 0.8333, 0.1668], ["Si", 0.0, 0.3333, 0.1668], ["C", 1.0, 0.5, 0.1806], ["C", 0.1667, 0.8333, 0.1806], ["C", 0.0, 0.0, 0.1806], ["C", 0.1667, 0.3333, 0.1806], ["C", 0.3333, 0.6667, 0.1806], ["C", 0.3333, 0.1667, 0.1806], ["C", 0.5, 0.5, 0.1806], ["C", 0.6667, 0.8333, 0.1806], ["C", 0.5, 1.0, 0.1806], ["C", 0.6667, 0.3333, 0.1806], ["C", 0.8333, 0.6667, 0.1806], ["C", 0.8333, 0.1667, 0.1806], ["Si", 1.0, 0.5, 0.2224], ["Si", 0.1667, 0.8333, 0.2224], ["Si", 0.0, 0.0, 0.2224], ["Si", 0.1667, 0.3333, 0.2224], ["Si", 0.3333, 0.6667, 0.2224], ["Si", 0.3333, 0.1667, 0.2224], ["Si", 0.5, 0.5, 0.2224], ["Si", 0.6667, 0.8333, 0.2224], ["Si", 0.5, 1.0, 0.2224], ["Si", 0.6667, 0.3333, 0.2224], ["Si", 0.8333, 0.6667, 0.2224], ["Si", 0.8333, 0.1667, 0.2224], ["C", 0.1667, 0.6667, 0.2364], ["C", 0.3333, 0.0, 0.2364], ["C", 0.1667, 0.1667, 0.2364], ["C", 0.3333, 0.5, 0.2364], ["C", 0.5, 0.8333, 0.2364], ["C", 0.5, 0.3333, 0.2364], ["C", 0.6667, 0.6667, 0.2364], ["C", 0.8333, 0.0, 0.2364], ["C", 0.6667, 0.1667, 0.2364], ["C", 0.8333, 0.5, 0.2364], ["C", 0.0, 0.8333, 0.2364], ["C", 0.0, 0.3333, 0.2364], ["H", 0.1667, 0.6667, 0.26], ["H", 0.3333, 0.0, 0.26], ["H", 0.1667, 0.1667, 0.26], ["H", 0.3333, 0.5, 0.26], ["H", 0.5, 0.8333, 0.26], ["H", 0.5, 0.3333, 0.26], ["H", 0.6667, 0.6667, 0.26], ["H", 0.8333, 0.0, 0.26], ["H", 0.6667, 0.1667, 0.26], ["H", 0.8333, 0.5, 0.26], ["H", 0.0, 0.8333, 0.26], ["H", 0.0, 0.3333, 0.26], ["Ga", 0.7849, 0.6512, 0.7762], ["O", 0.9923, 0.1606, 0.7468], ["Ga", 0.8971, 0.8872, 0.834], ["O", 0.5657, 0.9537, 0.8582], ["O", 0.1995, 0.6535, 0.6877], ["O", 0.688, 0.021, 0.773], ["Ga", 0.44, 0.3889, 0.7875], ["Ga", 0.7329, 0.6382, 0.8774], ["O", 0.8388, 0.52, 0.7957], ["O", 0.5103, 0.9968, 0.9651], ["O", 0.8552, 0.1951, 0.9618], ["O", 0.8315, 0.9944, 0.6901], ["O", 0.5516, 0.3038, 0.7729], ["O", 0.1767, 0.3449, 0.9641], ["O", 0.4155, 0.255, 0.8191], ["Ga", 0.8086, 0.1285, 0.9232], ["O", 0.1346, 0.4924, 0.7448], ["O", 0.3258, 0.9672, 0.8588], ["Ga", 0.8323, 0.8361, 0.667], ["O", 0.4272, 0.0573, 0.9136], ["O", 0.7073, 0.1882, 0.8211], ["Ga", 0.5365, 0.1864, 0.8047], ["O", 0.7029, 0.576, 0.7377], ["O", 0.3389, 0.6676, 0.6409], ["O", 0.8037, 0.5395, 0.9028], ["O", 0.3462, 0.4726, 0.8145], ["O", 0.3351, 0.5027, 0.6954], ["Ga", 0.6811, 0.0128, 0.6692], ["Ga", 0.8507, 0.0073, 0.7696], ["Ga", 0.774, 0.3815, 0.8811], ["O", 0.8962, 0.719, 0.8532], ["Ga", 0.4447, 0.3316, 0.8564], ["O", 0.0099, 0.3598, 0.7928], ["O", 0.325, 0.1532, 0.6426], ["Ga", 0.5373, 0.6427, 0.8244], ["Ga", 0.337, 0.3381, 0.7119], ["O", 0.6987, 0.7969, 0.8525], ["O", 0.8106, 0.1438, 0.6416], ["Ga", 0.1689, 0.0264, 0.6684], ["O", 0.2812, 0.3247, 0.8725], ["O", 0.6665, 0.6988, 0.6898], ["O", 0.0064, 0.3277, 0.6923], ["Ga", 0.6014, 0.83, 0.8848], ["Ga", 0.3369, 0.8275, 0.6657], ["O", 0.0528, 0.006, 0.8584], ["O", 0.4869, 0.0003, 0.642], ["O", 0.1594, 0.0562, 0.9082], ["O", 0.5648, 0.5283, 0.8551], ["O", 0.6786, 0.8346, 0.6413], ["O", 0.8441, 0.6806, 0.6409], ["O", 0.9957, 0.4953, 0.964], ["O", 0.1903, 0.9922, 0.7567], ["O", 0.0786, 0.51, 0.9132], ["Ga", 0.9505, 0.619, 0.8279], ["O", 0.1682, 0.3473, 0.6419], ["O", 0.9808, 0.6788, 0.751], ["O", 0.1713, 0.1657, 0.6965], ["O", 0.6458, 0.8108, 0.9647], ["Ga", 0.1658, 0.9353, 0.8797], ["O", 0.418, 0.7451, 0.9056], ["O", 0.6505, 0.3145, 0.9629], ["Ga", 0.5888, 0.2579, 0.7363], ["O", 0.0152, 0.5119, 0.6418], ["Ga", 0.0584, 0.3738, 0.9411], ["Ga", 0.6388, 0.7133, 0.7295], ["Sc", 0.9482, 0.4761, 0.7639], ["O", 0.7332, 0.2122, 0.8984], ["O", 0.3345, 0.1502, 0.9641], ["Ga", 0.2957, 0.9619, 0.7292], ["O", 0.5748, 0.2755, 0.8682], ["Sc", 0.4842, 0.8926, 0.763], ["O", 0.3407, 0.6886, 0.9638], ["O", 0.5069, 0.8396, 0.6827], ["O", 0.0386, 0.2753, 0.8506], ["O", 0.0071, 0.9861, 0.6433], ["O", 0.4914, 0.06, 0.7384], ["O", 0.146, 0.8335, 0.9616], ["O", 0.3005, 0.9778, 0.6879], ["O", 0.4755, 0.7108, 0.7415], ["O", 0.9783, 0.8107, 0.6889], ["O", 0.6605, 0.9504, 0.9176], ["Ga", 0.2241, 0.4314, 0.8463], ["O", 0.8503, 0.0113, 0.8125], ["Ga", 0.2885, 0.637, 0.7235], ["Sc", 0.3402, 0.8253, 0.8311], ["O", 0.2578, 0.6185, 0.8552], ["Ga", 0.4951, 0.8338, 0.9433], ["Ga", 0.5026, 0.1559, 0.9462], ["O", 0.2804, 0.7908, 0.7435], ["Ga", 0.0992, 0.8304, 0.7781], ["O", 0.5153, 0.5057, 0.9633], ["Ga", 0.1589, 0.0097, 0.9464], ["Ga", 0.0947, 0.1696, 0.8826], ["Ga", 0.9906, 0.6601, 0.6608], ["Ga", 0.1584, 0.4756, 0.6672], ["O", 0.5022, 0.7888, 0.8106], ["O", 0.9337, 0.8114, 0.7988], ["O", 0.4823, 0.2921, 0.7066], ["O", 0.7906, 0.345, 0.7362], ["Ga", 0.6578, 0.9886, 0.8166], ["O", 0.1647, 0.8198, 0.6418], ["O", 0.7989, 0.8338, 0.7524], ["Sc", 0.9854, 0.6325, 0.9328], ["O", 0.3085, 0.3515, 0.7549], ["O", 0.0007, 0.2117, 0.9126], ["Sc", 0.5093, 0.1901, 0.6682], ["Ga", 0.6665, 0.6611, 0.9462], ["Ga", 0.9932, 0.1531, 0.7043], ["Ga", 0.2277, 0.6613, 0.8937], ["O", 0.6518, 0.3276, 0.6414], ["O", 0.6015, 0.5811, 0.7926], ["Ga", 0.8411, 0.3399, 0.6962], ["O", 0.8329, 0.6663, 0.9622], ["O", 0.4437, 0.9882, 0.801], ["Ga", 0.8769, 0.6602, 0.7167], ["O", 0.6722, 0.71, 0.9075], ["O", 0.9075, 0.451, 0.8499], ["O", 0.4987, 0.519, 0.6419], ["O", 0.124, 0.763, 0.8989], ["O", 0.1373, 0.7377, 0.8105], ["Ga", 0.9071, 0.2983, 0.8279], ["Ga", 0.5238, 0.0826, 0.8794], ["Ga", 0.5037, 0.6617, 0.666], ["O", 0.0031, 0.0022, 0.964], ["O", 0.6714, 0.17, 0.6887], ["O", 0.8826, 0.529, 0.6906], ["Ga", 0.1292, 0.3389, 0.764]]}, "definitions": "The barrier for holes is the channel's valence edge less the insulator's, and that for electrons is the insulator's conduction edge less the channel's. By our own rule, the glass's valence edge passes over one filled level for every 20 anions, which in oxides usually puts it 0.2 to 0.7 eV under the highest, and with nitrogen can put it further. Its conduction edge passes over up to as many empty levels that are spread over fewer than ten atoms.", "run_times": ["r²SCAN and HSE06 on the channel's crystal (8 atoms): 8 s on 16 vCPUs (Intel Xeon).", "melt, quench and vibrations of the glass with PET-MAD, 6 runs (125 atoms): 2,678 to 3,683 s each on 4 vCPUs (AMD EPYC).", "r²SCAN relaxation of the glass in the DFT code, 6 runs (125 atoms): 161 to 437 s each on 16 vCPUs (AMD EPYC, Intel Xeon).", "levels of the glass in the DFT code, once with HSE06 and twice with dielectric-dependent PBE0, 6 runs (125 atoms): 468 to 979 s each on 16 vCPUs (AMD EPYC, Intel Xeon).", "melt and quench of the insulator on the channel with PET-MAD, 10 runs (295 atoms): 1,251 to 1,801 s each on 16 vCPUs (AMD EPYC, Intel Xeon).", "r²SCAN relaxation of the stack in the DFT code, 10 runs (391 atoms): 218 to 850 s each on 16 vCPUs (Intel Xeon)."]}